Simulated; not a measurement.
{"formula": "Hg2OsCl8", "space_group": "C2/m", "property": "Bader charges", "method": {"name": "r²SCAN+rVV10, with Bader's analysis of the density", "program": "our DFT code", "known_error": "In our tests on over 100 crystals, our DFT code's and VASP's mean charges of an element differed by 0.01 e in the median, and by about 0.3 e at most, in perchlorates, where our DFT code's match a calculation with all the electrons."}, "notes": ["A Bader charge is not an oxidation state: in a salt it's usually smaller, and in an alloy it also counts how the atoms share the space.", "Our own script averages the atoms' charges, and gives any maximum of the density on a bond between two like atoms of a non-metal or metalloid to those atoms.", "The values leave out spin–orbit coupling.", "The remaining notes are on the crystal's structure and ground state.", "Without a U, the gap in r²SCAN+rVV10 of a compound with moments on an open d shell can be several times too narrow.", "With spin–orbit coupling a gap in r²SCAN+rVV10 is usually too narrow, so it needn't be nearer the real one than the gap without.", "The magnetic orders were compared without spin–orbit coupling, which is strong on Os, and can change which is lowest.", "r²SCAN+rVV10 can choose the wrong magnetic order, or give one to a crystal that really has none."], "caution": "The crystal's structure or ground state is in some doubt; see the notes after the results.", "values": {"mean_charges_e": {"Hg": 0.88, "Os": 1.54, "Cl": -0.41}, "mean_basin_volumes_Å3": {"Hg": 23.4, "Os": 13.6, "Cl": 28.9}}, "structure": {"cell": {"a": 11.342, "b": 8.893, "c": 6.574, "beta": 116.73}, "sites": [["Hg", "4i", 0.3386, 0, 0.4965], ["Os", "2a", 0, 0, 0], ["Cl", "4i", 0.1108, 0, 0.7847], ["Cl", "4i", 0.5557, 0, 0.8059], ["Cl", "8j", 0.1486, 0.1796, 0.2418]], "relaxed_in": "r²SCAN+rVV10", "starting_structure": "a calculated one from the Alexandria database"}, "ground_state": {"method": "r²SCAN+rVV10", "program": "our DFT code", "energy_above_hull_meV_per_atom": 50, "magnetic_order": "antiferromagnetic"}, "notes_on_the_results": {"notes": ["The remaining notes are on the crystal's structure and ground state.", "The crystal's relaxation moved far from the starting structure.", "By the formula's charges, its Os has four 5d electrons, and in an octahedron spin–orbit coupling usually leaves such an ion with no moment (J = 0). So the real crystal may well have no moments on Os, and no order of them. In our tests K₂OsBr₆ and Ba₂YIrO₆ kept their moments even with the coupling, though both are really non-magnetic (Warzanowski et al., doi:10.1103/PhysRevB.108.125120, 2023; and Hammerath et al., arXiv:1707.06027, 2017)."]}, "run_times": {"this_property": ["Our DFT code, r²SCAN+rVV10 single point with Bader charges (22 atoms, 72 k-points, spin-polarised): 79 s on 16 vCPUs (Intel Xeon)."]}}